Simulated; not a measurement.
{"formula": "Pt2O2F3", "space_group": "C2/c", "property": "magnetic moments under pressure", "method": {"name": "r²SCAN, from cells of slightly less and more volume with the shape and atoms relaxed, at 0 K", "program": "dft", "known_error": "In our tests of r²SCAN on three strongly magnetic metals, the net moment's fall with pressure was within 12% of the measured one in two of them, but three times too small in YFe₂, and in 29 crystals whose d ln m/d ln V was 1 or more, another meta-GGA found no magnetic order in half, and typically differed by a factor of two in the rest."}, "notes": ["The values leave out spin–orbit coupling.", "The remaining notes are on the crystal's structure and ground state.", "Without a U, r²SCAN can turn an insulating oxide or halide with moments into a metal.", "r²SCAN can give a metal moments that are too large, or that the real one lacks, and can choose the wrong order."], "values": {"log_moment_slope_with_log_volume": 0.38, "hydrostatic_bulk_modulus_GPa": 118}, "structure": {"cell": {"a": 12.85, "b": 4.646, "c": 5.589, "beta": 98.97}, "sites": [["Pt", "8f", 0.1501, 0.2398, 0.294], ["O", "8f", 0.2005, 0.1054, 0.6356], ["F", "4e", 0, 0.0679, 0.25], ["F", "8f", 0.0964, 0.4098, 0.9568]], "relaxed_in": "r²SCAN", "starting_structure": "a guess, made by putting other elements into another crystal's structure, and relaxing or resizing it with learned potentials"}, "ground_state": {"method": "r²SCAN", "program": "dft", "energy_above_hull_meV_per_atom": 27, "magnetic_order": "antiferromagnetic"}, "notes_on_the_results": {"notes": ["With 2% less and more volume (steps of 0.02 in ln V), and the shape and atoms relaxed, in the same magnetic order, the pressure changes by +2.45 and −2.26 GPa, which is a bulk modulus of 118 GPa. Each 1% of volume changes a by 0.13%, b by 0.50% and c by 0.39%, and the angles too.", "The integral of the spin density's size, which is 0.12 μB per atom, changes by −0.48% when squeezed and by +1.06% when stretched, so d ln m/d ln V is 0.38."]}, "run_times": {"this_property": ["r²SCAN relaxation in a fixed cell, 9 runs (28 atoms, 294 k-points, spin-polarised): from 58 s (3 steps) to 2.1 min (4 steps) on 16 vCPUs (AMD EPYC), summing to 13 min."]}}